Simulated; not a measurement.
{"formula": "V6AlSn", "space_group": "Pm-3", "property": "electric field gradients and quadrupole couplings", "method": {"name": "r²SCAN", "program": "dft", "known_error": "In our tests on 74 crystals, none a known magnet or with a U, 83 quadrupole couplings lay typically 10% from the measured ones, but small ones can be far off, and in four salts with nearly degenerate d orbitals Fe's Mössbauer splittings were mostly 1.6 to 3 times too large."}, "notes": ["The gradients are for atoms at rest. Vzz is the tensor's principal value of largest size. A coupling is the size of eQVzz/h, for the isotope's tabulated quadrupole moment Q (Stone, IAEA, INDC(NDS)-0833, 2021).", "Spin–orbit coupling is left out, which can move the gradients at and beside Sn. In our tests it moved some heavy elements' by next to nothing, and Bi's in Bi₂Se₃ by over half.", "The gradients are those of the magnetic state, whose order, uneven filling of the orbitals or slight distortion can give a site a gradient or an asymmetry that the structure's symmetry forbids. Where it makes a site's atoms differ, the largest is given. An NQR line leaves out the hyperfine field of that order, which would split it.", "The remaining notes are on the crystal's structure and ground state.", "r²SCAN can give a metal moments that are too large, or that the real one lacks, and can choose the wrong order."], "caution": "Some of these results are doubtful; see the notes after them.", "values": {"sites": {"V": {"Vzz_1e21_V_per_m2": 1.7, "asymmetry": 0.95, "Vzz_axis": "at 78° to its shortest bond (to V)", "isotope": "51V", "quadrupole_coupling_size_MHz": 2.14, "highest_NQR_line_MHz": 0.414}, "Al": {"Vzz_1e21_V_per_m2": 0.46, "asymmetry": 0.0, "isotope": "27Al", "quadrupole_coupling_size_MHz": 1.65, "highest_NQR_line_MHz": 0.494}, "Sn": {"Vzz_1e21_V_per_m2": 1.12, "asymmetry": 0.0}}}, "structure": {"cell": {"a": 4.94}, "sites": [["V", "6f", 0.2429, 0, 0.5], ["Al", "1a", 0, 0, 0], ["Sn", "1b", 0.5, 0.5, 0.5]], "relaxed_in": "r²SCAN", "starting_structure": "a calculated one from the Materials Project"}, "ground_state": {"method": "r²SCAN", "program": "dft", "energy_above_hull_meV_per_atom": 59, "magnetic_order": "antiferromagnetic"}, "notes_on_the_results": {"notes": ["By Löwdin's projections, V's d orbitals hold 3.98 electrons, and dxy + dx²−y² − (dxz + dyz)/2 − dz² is +0.16, with z along the axis of Vzz. These counts move charge from anions to cations, so they compare only between sites with like neighbours, and to about 0.03 electron. A positive imbalance makes Vzz more positive, but uneven p orbitals, which aren't counted, often outweigh it.", "At Al and Sn, a coarser mesh of k-points may change the gradient by up to a quarter, or by 0.04 × 10²¹ V/m² where it is small.", "Where the asymmetry is near 1, Vzz's sign and axis say little.", "The remaining notes are on the crystal's structure and ground state.", "In its magnetic order, a distortion strains the crystal by up to 0.6% and shifts atoms by up to 0.05 Å, which is averaged out in the structure that is given."]}, "run_times": {"this_property": ["r²SCAN single point with electric field gradients, 2 runs (8 atoms, spin-polarised): 1.7 min (1,458 k-points) and 3.0 min (3,456 k-points) on 16 vCPUs (AMD EPYC).", "r²SCAN single point (8 atoms, 686 k-points, spin-polarised): 49 s on 16 vCPUs (AMD EPYC).", "Together these used 88 vCPU-minutes."]}}